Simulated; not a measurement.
{"formula": "CaNiZn11", "space_group": "C2/m", "property": "relaxed structure and formation energy", "method": {"name": "r²SCAN", "program": "dft", "known_error": "On alloys and other crystals with few anions or none in our tests, it missed measured formation enthalpies by 0.05 eV per atom and volumes by 1.5% on average. Its competing phases and elements may have used any of our builds. Put on one zero, their energies agreed within 0.13 meV per atom in nine of ten, but about one magnetic run in fifty ended in another state."}, "notes": ["A learned potential took the relaxation's first steps, and DFT finished it. No distortion of lower symmetry was looked for, except any that an order of spins or orbitals brings, so the crystal may be unstable against one.", "The hull is built from a list of measured and predicted phases of these elements, in the same method. Most of those were relaxed by a learned potential and then loosely by DFT, which in a few left the potential's cell as it was.", "In our tests the cohesive energies of 22 transition metals missed by 0.4 eV per atom on average, and a compound carries its elements' errors in proportion.", "The states at the Fermi level are averaged over about 0.1 eV.", "A label such as Zn1 counts that element's sites, in the structure's order.", "The formation energy is relative to fcc Ca, ferromagnetic fcc Ni and hcp Zn.", "Our list of phases has no other structure of this formula, so none was compared."], "values": {"formation_energy_eV_per_atom": -0.188, "energy_above_hull_meV_per_atom": 38, "cohesive_energy_eV_per_atom": 1.95, "band_gap_eV": 0.0, "states_at_fermi_level_per_eV_per_atom": 0.36, "unenhanced_sommerfeld_coefficient_mJ_per_K2_per_mol_of_atoms": 0.84, "density_g_per_cm3": 7.01, "volume_Å3_per_atom": 14.91, "magnetic_order": "none", "dimensions_of_bonding": 3, "is_polar": false, "nearest_neighbours_Å": {"Ni–Zn": 2.5, "Zn–Zn": 2.51, "Ca–Zn": 3.1}, "neighbours": {"Ca": "18 Zn at 3.10 to 3.36 Å and 2 Ni at 3.35 Å", "Ni": "10 Zn (4 at 2.50, 2 at 2.51 and 4 at 2.60 Å) and 2 Ca at 3.35 Å [icosahedron]", "Zn1": "2 Ni at 2.51 Å, 8 Zn (4 at 2.54 and 4 at 2.67 Å) and 2 Ca at 3.34 Å [icosahedron]", "Zn2": "10 Zn at 2.51 to 2.77 Å and 2 Ca at 3.36 Å [icosahedron]", "Zn3": "1 Ni at 2.50 Å, 9 Zn at 2.54 to 2.87 Å and 2 Ca at 3.14 and 3.20 Å [distorted icosahedron]", "Zn4": "1 Ni at 2.60 Å, 12 Zn at 2.61 to 3.19 Å and 1 Ca at 3.10 Å"}, "lowest_mixture_of_other_formulas": [{"formula": "Ca4Zn51", "space_group": "R-3", "share_of_atoms": 0.558, "formation_energy_eV_per_atom": -0.196, "structure_is_from": "the Materials Project"}, {"formula": "Ca2Ni3Zn14", "space_group": "R-3m", "share_of_atoms": 0.345, "formation_energy_eV_per_atom": -0.284, "structure_is_from": "our own calculations"}, {"formula": "Ni16Zn53", "space_group": "Cmce", "share_of_atoms": 0.097, "formation_energy_eV_per_atom": -0.201, "structure_is_from": "the Materials Project"}], "energy_above_that_mixture_meV_per_atom": 38}, "structure": {"cell": {"a": 5.014, "b": 12.454, "c": 6.689, "beta": 111.88}, "sites": [["Ca", "2a", 0, 0, 0], ["Ni", "2d", 0, 0.5, 0.5], ["Zn", "2c", 0, 0, 0.5], ["Zn", "4e", 0.25, 0.25, 0], ["Zn", "8j", 0.1045, 0.3913, 0.2239], ["Zn", "8j", 0.1954, 0.1726, 0.3591]], "relaxed_in": "r²SCAN", "before_relaxation": {"source": "a calculated one from the Alexandria database", "space_group": "C2/m", "cell": {"a": 5.005, "b": 12.723, "c": 6.832, "beta": 110.7}, "sites": [["Ca", "2a", 0, 0, 0], ["Ni", "2d", 0, 0.5, 0.5], ["Zn", "2c", 0, 0, 0.5], ["Zn", "4e", 0.25, 0.25, 0], ["Zn", "8j", 0.1027, 0.3925, 0.2227], ["Zn", "8j", 0.19, 0.1716, 0.3594]]}}, "notes_on_the_results": {"notes": ["The relaxed crystal is itself among the listed phases, one from Alexandria.", "No lower state came from starting with parallel or opposed spins."]}, "run_times": {"relaxation_and_ground_state": ["The learned potential PET-OMat, first guess at the structure, which DFT may not use (13 atoms): 11 s on 4 vCPUs (AMD EPYC).", "r²SCAN single point, 2 runs (13 atoms): 20 s (48 k-points, spin-polarised) and 20 s (192 k-points, light settings) on 4 vCPUs (AMD EPYC).", "r²SCAN single point, 8 runs: from 10 s (13 atoms, 192 k-points, spin-polarised, light settings) to 37 s (26 atoms, 96 k-points, spin-polarised, light settings) on 16 vCPUs (AMD EPYC), summing to 2.7 min.", "r²SCAN relaxation, 2 runs (13 atoms): 19 s (240 k-points, 5 steps) and 22 s (450 k-points, 4 steps) on 16 vCPUs (AMD EPYC).", "r²SCAN single point with band energies (13 atoms, 240 k-points, bands at 338 k-points): 15 s on 16 vCPUs (AMD EPYC).", "Together these used 61 vCPU-minutes."]}}